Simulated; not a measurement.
{"formula": "YSbS3", "space_group": "P2_1/m", "property": "point defect", "of": {"defect": "N on S's site", "site": ["S", "2e", 0.462, 0.25, 0.3345]}, "method": {"name": "HSE06 supercell at one k-point, with the atoms held where r²SCAN+rVV10 left them after a search in PBEsol, and corrected for its size", "program": "VASP 6.6.1, with our DFT code for the band gap and the permittivities, and pydefect 0.10.1 for the correction"}, "notes": ["Charges from +3 to −1 were calculated, in a supercell of 50 atoms whose images lie 11.0 Å apart. There, at one mean-value k-point, away from Γ, VASP relaxed 18 defect structures with PBEsol, and then, with r²SCAN+rVV10, the best at each charge that the defect held. A relaxation stops, often at its first step in the second functional, once it is predicted to gain under 4 meV more in the first or 8 meV in the second, and that gain is counted. One that runs out of steps may have up to 50 meV left. The size correction (after Kumagai and Oba) uses a static permittivity of 14 to 41 by axis. Of three sites it is on the one that is lowest at a charge of −1, by 0.06 and 0.38 eV in PBEsol. Its other charges were started only there, and on another site its levels may differ.", "Only the nearest neighbours are listed, so longer bonds may be left out.", "The remaining notes are on the crystal's structure and ground state.", "Without spin–orbit coupling, a narrow gap in r²SCAN+rVV10 of a compound of Sb, Te, Hg or Tl can be too wide as well as too narrow."], "caution": "Some of these results are doubtful; see the notes after them.", "structure": {"cell": {"a": 7.529, "b": 3.992, "c": 7.664, "beta": 94.54}, "sites": [["Y", "2e", 0.0853, 0.25, 0.241], ["Sb", "2e", 0.4096, 0.25, 0.8234], ["S", "2e", 0.1298, 0.25, 0.6258], ["S", "2e", 0.462, 0.25, 0.3345], ["S", "2e", 0.8115, 0.25, 0.9727]], "relaxed_in": "r²SCAN+rVV10", "starting_structure": "a calculated one from the Alexandria database"}, "values": {"host_band_gap_eV": 1.38}, "ground_state": {"method": "r²SCAN+rVV10", "program": "our DFT code", "energy_above_hull_meV_per_atom": 32, "magnetic_order": "none"}, "notes_on_the_results": {"notes": ["VASP then ran HSE06 on four of the defect's structures and on the perfect cell, with the atoms held. Those are the states that were stable in r²SCAN or might become so, and the hybrid hasn't tested any other charge. The valence-band top is the perfect cell's highest level, moved by r²SCAN's step from its k-point to the true top, and the gap of 1.4 eV is HSE06's by our DFT code. These values leave out spin–orbit coupling, which narrows the ground state's gap by 0.02 eV.", "As the Fermi level rises through the gap, the defect's charge goes from +2 to +1, then −1. (+2/+1) lies 0.28 eV above the valence-band top and 1.10 eV below the conduction-band bottom. (+1/−1) lies 0.53 eV above the valence-band top and 0.85 eV below the conduction-band bottom. It takes more than one electron at once (negative U), and there the charge 0 lies 0.52 eV higher by a hydrogen-like estimate.", "Counting from the valence-band top, the study from r²SCAN+rVV10's energies, in the same gap, has (+2/+1) at 0.13 eV; (+1/−1) at 0.30 eV.", "At a charge of −1, it has 2 Sb at 2.07 Å and 1 Y at 2.38 Å, where S had 2 Sb at 2.56 Å and 1 Y at 2.87 Å, and lies 0.4 Å off the site. At a charge of +1, it has 1 S at 1.68 Å, 1 Sb at 2.09 Å and 1 Y at 2.47 Å, where S had 2 Sb at 2.56 Å and 1 Y at 2.87 Å (of which 1 Sb is now 4.36 Å away), and lies 1.4 Å off the site, and one S atom has moved 0.7 Å towards the defect's site. At a charge of +2, with one unpaired electron and 84% of the atoms' spin on one N and one S, it has 1 S at 1.60 Å, 1 Sb at 2.17 Å and 1 Y at 2.67 Å, where S had 2 Sb at 2.56 Å and 1 Y at 2.87 Å (of which 1 Sb is now 4.21 Å away), and lies 1.2 Å off the site, and one S atom has moved 0.9 Å towards the defect's site.", "That near the valence-band top, and at so high a charge, (+2/+1) may not lie in the gap at all, given the error of the correction for the cell's size.", "The remaining notes are on the crystal's structure and ground state.", "The crystal's relaxation moved far from the starting structure.", "The crystal's strongest bonds, judged by their lengths, formed layers before its relaxation, and now form a three-dimensional network."], "on_the_method": {"known_error": "Only two deep acceptors' levels were checked, which were 0.06 and 0.13 eV deeper than measured."}}, "run_times": {"this_property": ["Our DFT code, r²SCAN single point, 2 runs (10 atoms): 9 s (40 k-points) and 15 s (168 k-points) on 4 vCPUs (AMD EPYC).", "Our DFT code, r²SCAN single point with band energies (10 atoms, 40 k-points, bands at 93 k-points): 6 s on 16 vCPUs (AMD EPYC).", "Our DFT code, r²SCAN single point with band energies (10 atoms, 40 k-points, bands at 11 k-points): 7 s on 4 vCPUs (AMD EPYC).", "Our DFT code, HSE06 single point with band energies (10 atoms, 72 k-points, bands at 1 k-point): 77 s on 16 vCPUs (Intel Xeon).", "Our DFT code, r²SCAN single point with band energies (10 atoms, 96 k-points, bands at 4 k-points): 10 s on 4 vCPUs (Intel Xeon).", "Our DFT code, r²SCAN DFPT Γ-point phonons, permittivity and Born charges with their ground state (10 atoms, 90 k-points, further k-points of its own for the field's response): 66 s on 16 vCPUs (Intel Xeon).", "pydefect, finite-size charge corrections, 23 runs: 2 to 4 s each on 4 vCPUs, summing to 51 s.", "Its runs, timed or not, include those on the perfect crystal, and the semilocal search for the defect's structures."]}}